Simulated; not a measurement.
{"formula": "BiSnBS4", "space_group": "P2_1", "property": "point defect", "of": {"defect": "N on S's site", "site": ["S", "2a", 0.4931, 0.251, 0.2826]}, "method": {"name": "r²SCAN+rVV10 supercell at one k-point, searched from several starting structures in PBEsol, corrected for its size, and set against HSE06's band edges", "program": "VASP 6.6.1, with our DFT code for the band edges and the permittivity, and pydefect 0.10.1 for the correction", "known_error": "Twenty-four acceptors' levels were 0.26 eV from measured ones on average, and mostly too deep; formation energies were 0.5 eV off for Schottky and Frenkel pairs, nearly all in halides, and a like calculation of neutral oxygen vacancies was 0.8 eV off."}, "notes": ["Only the nearest neighbours are listed, so longer bonds may be left out.", "The remaining notes are on the crystal's structure and ground state.", "Without spin–orbit coupling, the gap in r²SCAN+rVV10 of a compound of Pb, Bi or Po can be far wider than the real one, as it is in PbTe and Bi₂Te₃.", "With spin–orbit coupling a gap in r²SCAN+rVV10 is usually too narrow, so it needn't be nearer the real one than the gap without."], "caution": "Some of these results are doubtful; see the notes after them.", "structure": {"cell": {"a": 5.979, "b": 6.267, "c": 9.124, "beta": 107.63}, "sites": [["Bi", "2a", 0.1919, 0, 0.355], ["Sn", "2a", 0.2301, 0.0724, 0.9426], ["B", "2a", 0.3468, 0.4963, 0.3032], ["S", "2a", 0.0651, 0.4929, 0.3398], ["S", "2a", 0.0967, 0.4801, 0.9218], ["S", "2a", 0.4931, 0.251, 0.2826], ["S", "2a", 0.5035, 0.7403, 0.2988]], "relaxed_in": "r²SCAN+rVV10", "starting_structure": "a guess, made by putting other elements into another crystal's structure, and relaxing or resizing it with learned potentials"}, "values": {"stable_charges": null, "transition_levels": null, "formation_energy_with_fermi_level_at_valence_band_top_eV": null, "formation_energy_with_fermi_level_in_mid_gap_eV": null}, "ground_state": {"method": "r²SCAN+rVV10", "program": "our DFT code", "energy_above_hull_meV_per_atom": 0, "magnetic_order": "none"}, "notes_on_the_results": {"notes": ["Charges from +1 to −1 were calculated, in a supercell of 56 atoms whose images lie 11.2 Å apart. There, at one mean-value k-point, away from Γ, VASP relaxed eleven defect structures with PBEsol, and then, with r²SCAN+rVV10, the best at each charge that the defect held. A relaxation stops, often at its first step in the second functional, once it is predicted to gain under 4 meV more in the first or 8 meV in the second, and that gain is counted. One that runs out of steps may have up to 50 meV left. The size correction (after Kumagai and Oba) uses a static permittivity of 11 to 56 by axis. Of three sites it is on the one that is lowest at a charge of −1, by 0.06 and 1.03 eV in PBEsol. Its other charges were started only there, and on another site its levels may differ. Of the four sites that S has, only three were calculated.", "The band edges are HSE06's, by our DFT code, 2.1 eV apart. Aligned by the mean electrostatic potential, HSE06's valence-band top lies 0.22 eV below r²SCAN+rVV10's, and its conduction-band bottom 0.16 eV above r²SCAN+rVV10's, whose gap is 1.67 eV with the supercell's settings. These values leave out spin–orbit coupling, which narrows the ground state's gap by 0.18 eV. Unless it is said below, a deep level stays put while those edges move, so its depth changes by that edge's shift.", "The defect's levels aren't settled, since at a charge of +1 the whole cell rearranged. Started from the same rearrangement, the perfect supercell gains nothing that matters in PBEsol, so the rearrangement is the defect's own, and reaches too far for this cell.", "The study goes on without counting those runs of the defect, so none of the numbers below is settled. As the Fermi level rises through the gap, the defect's charge goes from 0 to −1. (0/−1) lies 0.31 eV above the valence-band top and 1.74 eV below the conduction-band bottom: its hole traps itself on and around one Sn (one with 1 N and 2 S neighbours). That comes from the closed shell's own orbital, counted from the band edge, which avoids the self-interaction that spreads such a carrier. This level moves with that edge, so HSE06's shift is no part of its depth. In our tests a carrier that spreads this far over its neighbours came out 0.2 to 0.3 eV too deep in a cell of the usual size. So this acceptor may really be shallow.", "At a charge of −1, it has 1 B at 1.39 Å, 1 Bi at 2.19 Å and 1 Sn at 2.19 Å, where S had 1 B at 1.81 Å and 1 Bi at 2.62 Å, and lies 0.8 Å off the site, and one Sn atom has moved 0.8 Å towards the defect's site. At a charge of 0 the defect has the trapped hole. 31% of its orbital is on one Sn, with 13% on one N and 22% in all on three S nearby. The Sn's bond to N, of 2.19 Å, shortens by 0.03 Å, and its 2 bonds to S, of 2.68 to 2.71 Å, shorten by 0.13 Å. The Sn moves 0.27 Å relative to those neighbours.", "Formation energy, not settled: 2.76 eV with the Fermi level in mid-gap (3.47 eV at the valence-band top and 1.73 eV at the conduction-band bottom), under the conditions of growth that favour the defect most, with chemical potentials, counted from the elements at 0 K, of −2.33 eV for N and −0.52 eV for S, in equilibrium with solid Bi₂S₃ from the Materials Project, solid BN from the Materials Project and solid Sn₂S₃ from the Materials Project.", "At a charge of 0 the defect can capture an electron from the conduction-band bottom, which frees 1.74 eV. Its luminescence isn't settled, since its levels aren't, so these numbers are only for information. The atoms then move, by 5.2 amu^½ Å in mass-weighted distance, and give 0.50 eV to phonons, so the emission peaks at 1.24 eV. Of that relaxation, 0.17 eV is the correction for the cell's size, mostly for the ions' polarisation beyond it. The motion and its forces are only those within the cell. By the forces that set off that motion, the phonons' mean energy is 35 meV, and so the Huang–Rhys factor is 14. That makes the band 0.31 eV wide at half its height in the cold, and 0.41 eV at 300 K. The two states' parabolas cross 0.76 eV up, which is the classical barrier to capture without light. Any error in HSE06's gap passes into these energies.", "At a charge of +1 at least one starting structure didn't settle, or rearranged the whole cell, and is left out.", "These further numbers aren't settled. A state at a charge of +1 isn't counted, since the whole cell rearranged. If it is counted, then by r²SCAN+rVV10's own states, at +1, 0 and −1, without the trapped one, (+1/−1) lies 0.37 eV above the valence-band top."]}, "run_times": {"this_property": ["Our DFT code, r²SCAN single point, 2 runs (14 atoms): 10 s (30 k-points) and 26 s (120 k-points) on 4 vCPUs (AMD EPYC).", "Our DFT code, r²SCAN single point with band energies (14 atoms, 30 k-points, bands at 100 k-points): 16 s on 16 vCPUs (AMD EPYC).", "Our DFT code, r²SCAN single point with band energies, 2 runs (14 atoms, 30 k-points): 22 s (bands at 35 k-points) and 26 s (bands at 40 k-points) on 4 vCPUs (AMD EPYC).", "Our DFT code, HSE06 single point with band energies (14 atoms, 30 k-points, bands at 5 k-points): 88 s on 16 vCPUs (AMD EPYC).", "Our DFT code, r²SCAN single point with band energies (14 atoms, 60 k-points, bands at 4 k-points): 20 s on 4 vCPUs (AMD EPYC).", "Our DFT code, r²SCAN DFPT Γ-point phonons, permittivity and Born charges with their ground state (14 atoms, 60 k-points, further k-points of its own for the field's response): 61 s on 16 vCPUs (AMD EPYC).", "Our DFT code, r²SCAN DFPT Γ-point phonons with their ground state (14 atoms, 200 k-points): 87 s on 16 vCPUs (AMD EPYC).", "pydefect, finite-size charge corrections, 15 runs: 2 to 3 s each on 4 vCPUs (AMD EPYC), summing to 38 s.", "Its runs, timed or not, include those on the perfect crystal, and any on an element, but not those behind its hull of competing phases."]}}